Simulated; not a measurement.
{"reaction": "InMe2Cl + H2O → InMeCl(OH) + CH4", "what": "Exchange of Me in chlorodimethylindium with H2O, in the gas", "ligands": {"Me": "methyl", "OH": "hydroxo"}, "about": "Each species is calculated as one uncharged molecule in vacuum, in its lowest form found, whatever its form in a real solid, liquid or vapour. Molecules are chosen to fill series, and some have never been made.", "series": ["Exchange of Me in MMe2Cl with H2O, in the gas", "Exchange of Me in InMe2Z with H2O, in the gas", "Exchange of Me in InMe2Cl with a co-reactant, in the gas"], "method": {"program": "The DFT code, in Gaussian basis sets, with all electrons and scalar relativity (X2C).", "structures": "Shapes, conformers and spins were searched with the learned potential OrbMol-v2. The lowest few of each spin were then relaxed in PBE0-D3(BJ), which also gave the harmonic vibrations. That used x2c-TZVPPall on C and H, and the energies' basis on other atoms.", "energies": "Single points on those structures, each with a search for lower electronic states, in x2c-TZVPPall (quadruple zeta from K on) with added diffuse functions, and with no counterpoise correction. Open shells are unrestricted, and so is a singlet where that lowers it. Each species has the spin that is lowest in ωB97M-V, which is the main method. ωB97M(2) is a double hybrid.", "CCSD(T)": "On restricted Hartree–Fock orbitals, in x2c-TZVPPall, plus MP2's change on going to x2c-QZVPPall with added diffuse functions. Hf to Hg instead have cc-pwCVTZ-PP and cc-pwCVQZ-PP, with core potentials. The valence is correlated, with any shells just under it, and the rest is frozen. It isn't extrapolated to a complete basis.", "thermal_terms": "An ideal gas at 1 bar, of rigid rotors with PBE0-D3(BJ)'s unscaled harmonic vibrations. The entropy of modes under about 100 cm⁻¹ is damped by Grimme's formula. Only one conformer counts, so entropies and free energies of floppy molecules are rough. All the methods share these terms, and the spin–orbit shift.", "charges_and_bond_orders": "Intrinsic charges and spin populations come from the DFT code's own form of intrinsic atomic orbitals, and bond orders are Wiberg–Mayer indices in similar orbitals.", "spin_orbit_coupling": "Its shift is that of self-consistent two-component PBE0, in a triple-zeta basis with spin–orbit core potentials on heavy atoms. A light degenerate radical has its first-order lowering instead, and a free F, Cl or Br atom has its hydride's shift plus that lowering (an atom's from the DFT code's built-in PBE atom)."}, "check_against_measurements": "This reaction counts as unchecked, as the check had too few cases like it. On 30 measured exchange enthalpies (nearly all the mean, per ligand, of replacing all of a centre's halides, methyls or hydrides with HF or water), ωB97M-V is off by a mean of 5 kJ/mol (11%), and passes the marks that were set beforehand.", "check_of_the_search": "Of 139 random reactions that were searched again, with 2.5 times the effort and other random starts, 0 of 263 species and 2 of 32 saddles came out over 4 kJ/mol lower. The largest fall in a barrier was 41 kJ/mol (13%). The reaction enthalpies moved by a mean of 0.1 kJ/mol (0.04%). That leaves out 1 whose repeat hadn't ended.", "products_less_reactants": {"enthalpy_at_298_K_kJ_per_mol": {"ωB97M-V": -49.6, "PBE0-D3(BJ)": -46.4, "r²SCAN-D4": -57.8, "ωB97M(2)": -53.7, "CCSD(T)": -49.4}, "agreement": "The 5 values agree on its sign. They span 11 kJ/mol, or 23% of ωB97M-V's.", "its_parts_kJ_per_mol": {"ωB97M-V electronic energy": -50.9, "spin–orbit shift": 0.2, "PBE0-D3(BJ) zero-point energy": 3.1, "heating to 298 K": -2.0}, "PBE0-D3(BJ)_entropy_at_298_K_J_per_mol_K": -12, "ωB97M-V_Gibbs_energy_at_1_bar_kJ_per_mol": {"298 K": -46, "500 K": -44, "700 K": -42}, "D3(BJ)_dispersion's_part_of_PBE0's_value_kJ_per_mol": 2.2}, "barrier": {"path": "One step, in the reactant's spin, in which one molecule of the co-reactant binds to the centre, and passes a hydrogen to the leaving ligand's donor atom. No other mechanism was searched, and one may be faster. Any complex of the two reactants isn't calculated here. Where a Lewis acid meets a base such as NH3 or H2O, the barrier from their complex can be higher by 100 kJ/mol or more.", "search": "It's the lowest found in 16 tries with the learned potential OrbMol-v2, refined in PBE0-D3(BJ). Only the potential's own saddle, which lies close by, was followed downhill to both sides.", "check_against_measurements": "This kind of step is unchecked, as the check had no such case. A check on 9 measured activation energies (of β-hydride elimination from alkyls of B, Al and Ga, and of the decay of SiH4, Si2H6 and GeH4) missed its marks, as only 5 gave a saddle in PBE0. With ωB97M-V added for such saddles, 9 of the same cases give one, and ωB97M-V is off by a mean of 10 kJ/mol (6.3%), and most on Si2H6, whose saddle lies under its products. Its changes between like molecules are 83% off, and too few are clear for a verdict.", "from_the_separate_reactants_to_the_saddle_without_tunnelling": {"enthalpy_at_298_K_kJ_per_mol": {"ωB97M-V": 58.7, "PBE0-D3(BJ)": 52.1, "r²SCAN-D4": 38.9, "ωB97M(2)": 59.7, "CCSD(T)": 63.7}, "agreement": "The 5 values agree on its sign. They span 25 kJ/mol, or 42% of ωB97M-V's.", "its_parts_kJ_per_mol": {"ωB97M-V electronic energy": 67.1, "spin–orbit shift": 0.3, "PBE0-D3(BJ) zero-point energy": -3.8, "heating to 298 K": -5.0}, "PBE0-D3(BJ)_entropy_at_298_K_J_per_mol_K": -138, "ωB97M-V_Gibbs_energy_at_1_bar_kJ_per_mol": {"298 K": 100, "500 K": 128, "700 K": 156}, "D3(BJ)_dispersion's_part_of_PBE0's_value_kJ_per_mol": -6.8}, "saddle_in_PBE0-D3(BJ)": {"imaginary_wavenumber_cm⁻¹": 1402, "breaking": [{"bond": "O–H", "length_Å": 1.254, "order": 0.38}, {"bond": "In–C", "length_Å": 2.396, "order": 0.35}], "forming": [{"bond": "C–H", "length_Å": 1.408, "order": 0.42}, {"bond": "In–O", "length_Å": 2.157, "order": 0.42}], "moving_hydrogen's_intrinsic_charge_e": 0.31, "centre's_intrinsic_charge_e": 1.12, "atoms_Å": "In 0.000 0.000 0.000; C 0.472 -1.413 1.519; H -0.436 -1.662 2.066; H 1.197 -0.985 2.207; H 0.881 -2.313 1.064; C 1.499 0.169 -1.862; H 1.439 0.616 -2.860; H 1.995 0.946 -1.266; H 2.155 -0.700 -1.908; Cl -0.792 2.180 0.366; O -1.005 -0.644 -1.796; H 0.157 -0.228 -2.014; H -1.682 -0.053 -2.136"}}, "rates": {"method": "Transition-state theory for this one path, with no tunnelling or recrossing, for a free precursor molecule in 100 Pa of the co-reactant. It's capped where the step or its reverse would outrun the collisions of hard spheres 5 Å across. Where the two bind by over about 90 kJ/mol, most of the precursor can be held as their complex, and reacts more slowly than this. It's the forward rate alone, in the high-pressure limit, so a small molecule at a reactor's pressure can be far slower, and a surface far faster. The rates aren't checked against measurements, and an error of 10 kJ/mol changes one 8-fold at 300 °C. The methods share their entropies, whose error can be tenfold too, and isn't in the spread.", "200 °C": {"log10_of_the_rate_per_s": {"ωB97M-V": -3.8, "PBE0-D3(BJ)": -3.0, "r²SCAN-D4": -1.6, "ωB97M(2)": -3.9, "CCSD(T)": -4.3}, "spread_across_methods_in_powers_of_ten": 2.7, "in_ωB97M-V": {"set_by": "the saddle", "ΔH_kJ_per_mol": 59, "log10_of_the_prefactor_of_exp(−ΔH/RT)_per_s": 2.8}}, "300 °C": {"log10_of_the_rate_per_s": {"ωB97M-V": -2.6, "PBE0-D3(BJ)": -2.0, "r²SCAN-D4": -0.7, "ωB97M(2)": -2.7, "CCSD(T)": -3.0}, "spread_across_methods_in_powers_of_ten": 2.3, "in_ωB97M-V": {"set_by": "the saddle", "ΔH_kJ_per_mol": 60, "log10_of_the_prefactor_of_exp(−ΔH/RT)_per_s": 2.9}}, "400 °C": {"log10_of_the_rate_per_s": {"ωB97M-V": -1.7, "PBE0-D3(BJ)": -1.2, "r²SCAN-D4": -0.2, "ωB97M(2)": -1.8, "CCSD(T)": -2.1}, "spread_across_methods_in_powers_of_ten": 1.9, "in_ωB97M-V": {"set_by": "the saddle", "ΔH_kJ_per_mol": 60, "log10_of_the_prefactor_of_exp(−ΔH/RT)_per_s": 3.0}}}, "species": [{"species": "InMe2Cl", "name": "chlorodimethylindium", "formula": "C2H6ClIn", "spin": "singlet", "starts_relaxed": {"by the learned potential": 16, "by DFT, until clearly higher": 1}, "in_PBE0-D3(BJ)": {"bonds_to_the_centre": [{"ligand": "Me", "count": 2, "distances_Å": {"In–C": 2.135}, "bond_order": 0.86, "relaxed_force_constant_N_per_m": 200, "ligand's_intrinsic_charge_e": -0.28}, {"ligand": "Cl", "count": 1, "distances_Å": {"In–Cl": 2.374}, "bond_order": 0.84, "relaxed_force_constant_N_per_m": 171, "ligand's_intrinsic_charge_e": -0.45}], "angles_degrees": {"C–In–C": [140], "C–In–Cl": [110]}, "centre's_charge_e": {"intrinsic": 1.01, "Bader": 1.32}, "dipole_moment_D": 3.81, "highest_filled_level_eV": -7.59, "orbital_gap_eV": 6.36, "zero_point_energy_kJ_per_mol": 189.0, "entropy_at_298_K_J_per_mol_K": 370, "strongest_harmonic_infrared_bands_[cm⁻¹,km/mol]": [[331, 58], [542, 35], [733, 39], [755, 73], [3064, 14]], "atoms_Å": "In 0.000 0.000 0.000; C -0.372 -1.529 1.442; H -1.445 -1.584 1.624; H 0.118 -1.252 2.375; H -0.007 -2.501 1.113; C 0.916 0.268 -1.910; H 0.179 0.696 -2.589; H 1.737 0.978 -1.806; H 1.292 -0.667 -2.320; Cl -0.890 2.062 0.768"}}, {"species": "H2O", "name": "water", "formula": "H2O", "smiles": "O", "spin": "singlet"}, {"species": "InMeCl(OH)", "name": "chloro(hydroxo)(methyl)indium", "formula": "CH4ClInO", "spin": "singlet", "starts_relaxed": {"by the learned potential": 24, "by DFT, until clearly higher": 3}, "in_PBE0-D3(BJ)": {"bonds_to_the_centre": [{"ligand": "Me", "count": 1, "distances_Å": {"In–C": 2.122}, "bond_order": 0.89, "relaxed_force_constant_N_per_m": 208, "ligand's_intrinsic_charge_e": -0.24}, {"ligand": "Cl", "count": 1, "distances_Å": {"In–Cl": 2.346}, "bond_order": 0.86, "relaxed_force_constant_N_per_m": 187, "ligand's_intrinsic_charge_e": -0.42}, {"ligand": "OH", "count": 1, "distances_Å": {"In–O": 1.976}, "bond_order": 0.81, "relaxed_force_constant_N_per_m": 304, "ligand's_intrinsic_charge_e": -0.48}], "angles_degrees": {"C–In–Cl": [123], "C–In–O": [127], "Cl–In–O": [110]}, "centre's_charge_e": {"intrinsic": 1.14, "Bader": 1.53}, "dipole_moment_D": 2.52, "highest_filled_level_eV": -8.39, "orbital_gap_eV": 6.94, "zero_point_energy_kJ_per_mol": 131.3, "entropy_at_298_K_J_per_mol_K": 361, "strongest_harmonic_infrared_bands_[cm⁻¹,km/mol]": [[346, 51], [358, 85], [611, 94], [823, 106], [3900, 54]], "atoms_Å": "In 0.000 0.000 0.000; C -1.344 -1.635 -0.157; H -2.360 -1.273 -0.011; H -1.250 -2.099 -1.136; H -1.109 -2.358 0.623; Cl 0.165 1.354 1.909; O 1.281 0.625 -1.368; H 1.783 1.387 -1.072"}}, {"species": "CH4", "name": "methane", "formula": "CH4", "smiles": "C", "spin": "singlet"}], "run_times": ["search over shapes, conformers and spins, with the learned potential OrbMol-v2, 4 runs (3 to 10 atoms): 13 to 31 s each on 4 vCPUs (AMD EPYC).", "PBE0-D3(BJ) relaxations and vibrations, in the DFT code, 4 runs (3 to 10 atoms): 7 to 268 s each on 4 vCPUs (AMD EPYC).", "single points in four functionals, with PBE0's charges and bond orders, in the DFT code, 5 runs (3 to 13 atoms): 13 to 125 s each on 4 vCPUs (AMD EPYC).", "PBE0 single points without and with spin–orbit coupling, in the DFT code, 5 runs (3 to 13 atoms): 3 to 12 s each on 4 vCPUs (AMD EPYC).", "CCSD(T) in a triple-zeta basis, and MP2 in a quadruple-zeta one, in the DFT code, 2 runs (10 to 13 atoms): 30 to 63 s each on 16 vCPUs (AMD EPYC).", "CCSD(T) in a triple-zeta basis, and MP2 in a quadruple-zeta one, in the DFT code, 2 runs (3 to 5 atoms): 3 to 5 s each on 4 vCPUs (AMD EPYC).", "CCSD(T) in a triple-zeta basis, and MP2 in a quadruple-zeta one, in the DFT code (8 atoms): 32 s on 8 vCPUs (AMD EPYC).", "search for the saddle point, with the learned potential OrbMol-v2 (13 atoms): 168 s on 4 vCPUs (AMD EPYC).", "PBE0-D3(BJ) saddle search and vibrations, in the DFT code (13 atoms): 135 s on 4 vCPUs (AMD EPYC)."]}